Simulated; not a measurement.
{"formula": "Ba10N5Cl4F", "space_group": "R-3m", "property": "spin–orbit splittings at the band edges", "method": {"name": "r²SCAN with spin–orbit coupling", "program": "dft", "known_error": "In our tests on 11 semiconductors with no atom heavier than tellurium, r²SCAN's split-off energies were typically 5% under the measured ones (in Carrier and Wei, arXiv:cond-mat/0403409), while its gaps are usually too narrow, and its spin splittings have had only one test against measurement (Sakano et al., arXiv:1205.3005)."}, "notes": ["The bands, and so the gap, were made self-consistent with spin–orbit coupling, with no atom moved.", "The crystal has an inversion, which with time reversal keeps every level twofold, so no band's spins are split.", "Coordinates of k are in the reciprocal axes of the conventional cell.", "The remaining notes are on the crystal's structure and ground state.", "The gap in r²SCAN+rVV10 is typically 20 to 30% too narrow, by our tests."], "values": {"r²SCAN_gap_without_the_coupling_eV": 1.17, "r²SCAN_gap_with_the_coupling_eV": 1.16, "valence_top_at": "zone-boundary point k = (0, 0.5, 1)", "conduction_bottom_at": "zone-boundary point k = (0, 0.5, 1)", "valence_spin_splitting_meV": 0, "valence_spin_splitting_coefficient_α_eV_Å": 0, "conduction_spin_splitting_meV": 0, "conduction_spin_splitting_coefficient_α_eV_Å": 0}, "structure": {"cell": {"a": 4.055, "c": 110.679}, "sites": [["Ba", "6c", 0, 0, 0.0555], ["Ba", "6c", 0, 0, 0.151], ["Ba", "6c", 0, 0, 0.2512], ["Ba", "6c", 0, 0, 0.3467], ["Ba", "6c", 0, 0, 0.4576], ["N", "3a", 0, 0, 0], ["N", "6c", 0, 0, 0.1957], ["N", "6c", 0, 0, 0.4021], ["Cl", "6c", 0, 0, 0.1032], ["Cl", "6c", 0, 0, 0.2989], ["F", "3b", 0, 0, 0.5]], "relaxed_in": "r²SCAN+rVV10", "starting_structure": "a guess, made by putting other elements into another crystal's structure, and relaxing or resizing it with learned potentials"}, "ground_state": {"method": "r²SCAN+rVV10", "program": "dft", "energy_above_hull_meV_per_atom": 1, "magnetic_order": "none"}, "notes_on_the_results": {"notes": ["Without the coupling, the conduction edge at the zone-boundary point k = (0, 0.5, 1) has three levels within 242 meV. With it, the second pair of levels there lies 169 meV higher than the first, and the third 241 meV higher. The closest fit to one threefold level has a split-off energy of under 1 meV. That doesn't count as a value, since unrelated levels can fit so small an energy by chance.", "Without the coupling, the valence edge isn't a threefold level that lies clear of the other bands, so it gets no split-off energy."]}, "run_times": {"this_property": ["r²SCAN single point, 2 runs (20 atoms): 23 s (49 k-points) and 34 s (100 k-points) on 4 vCPUs (Intel Xeon).", "r²SCAN single point with band energies (20 atoms, 49 k-points, bands at 19 k-points): 12 s on 16 vCPUs (Intel Xeon).", "r²SCAN single point with band energies (20 atoms, 49 k-points, bands at 10 k-points): 28 s on 4 vCPUs (Intel Xeon).", "r²SCAN+SOC single point with band energies (20 atoms, 49 k-points, with a search for the band edges over many further k-points): 12 s on 16 vCPUs (AMD EPYC).", "Together these used 12 vCPU-minutes."]}}